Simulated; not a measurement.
{"formula": "Ca2Au4Zn3Al", "space_group": "P-4m2", "property": "orbital make-up of the electronic states", "method": {"name": "r²SCAN, with Löwdin's projections of the states", "program": "our DFT code", "known_error": "In our tests on 61 crystals, our DFT code and VASP agreed within 0.05 eV on a centre and 1 point on a share nine times in ten, but another choice of orbitals often changes a share by 10 to 60% of itself, and typically moves a centre by 0.1 eV, or by 0.3 for an early metal's d and 0.7 for a metal's p."}, "notes": ["Our DFT code projects the states on free atoms' orbitals, made orthogonal by Löwdin's method, and our own script averages over energy, so counts and shares are approximate.", "A shell's centre is the mean energy of the middle 80% of its filled states, over all its element's atoms, and its marks are the means around their 10% and 90% points. Its count includes its share of the bonds, so a formally empty shell has one too.", "In our tests against measurement (in arXiv:1505.05245 and arXiv:2007.11150), r²SCAN put the d states of Zn and Cd 1.6 to 3.2 eV too high.", "Energies are from the Fermi level, and states are counted down to −12 eV, or −17 for Zn 3d and Al 3p. A shell may have gaps between its marks, so its centre is a mean and needn't be a level. Weight in a distant band can pull a mark far out, and the centre too.", "Densities of states are of both spins, and are converged to about 5%, except beside narrow peaks and in dips. Those at the Fermi level are averaged over about 0.1 eV, so beside a steep edge they take in its tail.", "The empty d shell of Ca is projected on for the shares, and not for the counts.", "The d shell of Ca is wide enough to take in part of the neighbours' states, so its weight at the Fermi level can be too high.", "These states are calculated without spin–orbit coupling, which would split Au 5d."], "caution": "Some of these results are doubtful; see the notes after them.", "values": {"filled_shells": {"Au 5d": {"electrons_per_atom": 9.8, "centre_eV": -5.05, "lower_mark_eV": -6.6, "upper_mark_eV": -3.8}, "Zn 3d": {"electrons_per_atom": 10.0, "centre_eV": -7.59, "lower_mark_eV": -7.8, "upper_mark_eV": -6.5}, "Al 3p": {"electrons_per_atom": 2.9, "centre_eV": -3.11, "lower_mark_eV": -7.0, "upper_mark_eV": -0.3}}, "states_at_the_fermi_level_per_eV_per_atom": 0.43, "mean_states_per_eV_per_atom_in_ranges_from_the_fermi_level": {"−1.5 to 0 eV": 0.35, "−0.3 to 0 eV": 0.38, "0 to 0.3 eV": 0.46, "0 to 1.5 eV": 0.41}, "shares_at_the_fermi_level_percent": {"Ca 3d": 24, "Al 3p": 19, "Au 5d": 7, "the rest": 50}, "states_at_the_fermi_level_per_eV_per_atom_of_its_element": {"Ca 3d": 0.51, "Au 5d": 0.074, "Zn 3d": 0.007, "Al 3p": 0.79}}, "structure": {"cell": {"a": 4.347, "c": 10.637}, "sites": [["Ca", "2g", 0, 0.5, 0.2437], ["Au", "1a", 0, 0, 0], ["Au", "1b", 0.5, 0.5, 0], ["Au", "2g", 0, 0.5, 0.6326], ["Zn", "1c", 0.5, 0.5, 0.5], ["Zn", "2g", 0, 0.5, 0.8685], ["Al", "1d", 0, 0, 0.5]], "relaxed_in": "r²SCAN", "starting_structure": "a calculated one from the Alexandria database"}, "ground_state": {"method": "r²SCAN", "program": "our DFT code", "energy_above_hull_meV_per_atom": 31, "magnetic_order": "none"}, "notes_on_the_results": {"notes": ["Within 1.5 eV of the Fermi level the density of states, per eV and atom and averaged over about 0.1 eV, is highest (0.47) at +0.25 eV. Within 1.5 eV of the Fermi level it is lowest (0.27) at −1.45 eV.", "The rest of the states lies in shells that aren't named, such as most elements' outer s, or in no orbital, as between the atoms. At the Fermi level it is so large that the named shells are a poor description. Most metals' empty p shells aren't projected on, so their neighbours' counts and shares take in part of that weight."]}, "run_times": {"this_property": ["Our DFT code, r²SCAN single point with density of states, 2 runs (10 atoms, 256 k-points, 1,575-point k-mesh for the density of states): 21 to 26 s each on 16 vCPUs (AMD EPYC).", "Of these, the runs added for the analysis of the shells (methods run: r²SCAN) used 5.6 vCPU-minutes.", "Of these, the runs added for the analysis of the Fermi level (methods run: r²SCAN) used 6.9 vCPU-minutes.", "A calculation may also rest on runs that weren't added for it."]}}